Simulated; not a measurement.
{"material": "amorphous Si₄₅Al₂₃Zn₂₁Ba₁₁ oxide", "family": "silicate glasses and oxynitrides", "design": {"base": "Si", "second": "Al", "second_percent": 23, "third": "Zn", "third_percent": 21, "fourth": "Ba", "fourth_percent": 11, "nitrogen": 0}, "nominal_atomic_percent": {"Al": 8.97, "Ba": 4.29, "O": 61.01, "Si": 17.54, "Zn": 8.19}, "method": "One cell of this glass, which learned potentials quenched from the melt and DFT then relaxed. One cell's values scatter about the glass's. Springs kept the hot anions from pairing. So fast a quench leaves more disorder than a real glass has, and the composition may really crystallise or unmix. VASP then calculated the cells in r²SCAN+rVV10 at one k-point, without spin. A cell counts as relaxed if no force is over 0.15 eV/Å. A learned potential proposes how the ions follow a strain or a field, and directions in which it slides are pinned. That can leave one cell's modulus a fifth too high. The moduli are Voigt's averages, an upper bound. Neighbours are counted within 1.32 times the cation's usual distance to its three nearest anions, and their means are over the cations. The mean bond length averages each kind of bond's median. The formation energy is from the elements' crystals and molecules, whose runs had their own cutoff and k-meshes, with no correction. The electrons' responses are plain r²SCAN's. The spectrum is of independent electrons on a finer mesh, with the empty bands raised by HSE06's shift. Tauc's line is fitted where α is 30,000 to 200,000 per cm, and no gap is given where it ends well below the cells' lowest transitions. The index is at 633 nm, from ε∞ in a finite field, with that spectrum's dispersion.", "check_against_measurements": {"summary": "Against measurements on dense films and bulk glasses of oxides and oxynitrides, this method's mean error, and its root-mean-square error in a change, were: density 1% low and 5% (45 cases); Young's modulus 18% low and 21% (29 cases); index 1% high and 3% (34 cases); dielectric constant κ 3% low and 37% (76 cases); Tauc gap 13% low and 23% (31 cases, and 1 with no value). Over amorphous materials of all sorts, they were 1% high and 2% for 50 bond lengths, and 1% high and 13% for 53 coordination numbers. No formation energy or thermal conductivity was compared.", "properties": {"density": {"bar": "met", "least_change_taken_as_resolved": "12%"}, "Young's modulus": {"bar": "missed, with an error in a change of 21% (23% among films), against a bar of 11% and 64% for predicting no change", "least_change_taken_as_resolved": "26%"}, "refractive index": {"bar": "missed, with an error in a change of 4.1% among films, against a bar of 3.5% and 19% for predicting no change", "least_change_taken_as_resolved": "7%"}, "dielectric constant κ": {"bar": "missed, with an error in a change of 37% (45% among films), against a bar of 15% and 90% for predicting no change", "least_change_taken_as_resolved": "57%"}, "Tauc gap": {"bar": "missed, with an error in a change of 23%, against a bar of 9% and 39% for predicting no change", "least_change_taken_as_resolved": "26%"}, "mean bond length": {"bar": "missed, with an error in a change of 2.7% among films, against a bar of 2% and 22% for predicting no change", "least_change_taken_as_resolved": "4%"}, "mean coordination number": {"bar": "missed, with an error in a change of 13% (15% among films), against a bar of 10% and 69% for predicting no change", "least_change_taken_as_resolved": "17%"}}}, "atoms_in_the_cell": {"Al": 8, "Ba": 4, "O": 61, "Si": 18, "Zn": 9}, "density_g_per_cm3": 3.424, "youngs_modulus_gpa": 76.748, "mean_coordination": 4.513, "mean_bond_length_angstrom": 1.941, "formation_energy_ev_per_atom": -2.837, "static_dielectric_constant": 7.309, "refractive_index": 1.624, "tauc_gap_ev": 5.031, "bulk_modulus_gpa": 64.594, "shear_modulus_gpa": 29.474, "electronic_dielectric_constant": 2.595, "hse06_gap_between_levels_at_gamma_ev": 5.033, "failures": [], "structure_from_the_learned_potential": {"cubic_cell_side_angstrom": 11.147, "positions_angstrom": {"Al": [[3.67, 8.869, 1.041], [9.074, 1.541, 0.876], [9.428, 4.803, 5.056], [6.924, 7.312, 7.862], [6.792, 8.187, 2.258], [10.878, 9.565, 4.613], [2.843, 2.671, 6.587], [3.218, 4.495, 8.82]], "Ba": [[10.721, 10.254, 10.388], [2.387, 2.1, 1.069], [5.372, 9.5, 4.877], [8.619, 1.153, 5.497]], "O": [[10.641, 5.053, 8.096], [7.42, 1.303, 1.776], [6.129, 7.239, 6.297], [4.913, 4.31, 8.787], [6.255, 0.848, 4.755], [6.173, 8.404, 9.036], [5.181, 8.132, 1.564], [2.272, 3.371, 9.787], [8.753, 10.366, 8.179], [2.669, 8.694, 8.368], [8.812, 3.062, 8.148], [11.057, 5.411, 4.661], [8.837, 3.289, 1.206], [10.975, 8.994, 8.05], [4.076, 5.072, 2.495], [5.813, 5.148, 4.578], [8.892, 5.751, 2.131], [1.291, 0.937, 10.129], [8.893, 10.749, 0.874], [7.92, 7.818, 0.98], [0.18, 8.014, 4.077], [1.799, 3.87, 2.967], [6.991, 9.892, 2.661], [2.753, 1.576, 7.95], [10.12, 3.494, 6.071], [10.785, 1.267, 1.388], [5.399, 10.411, 7.195], [3.758, 8.072, 10.568], [3.815, 10.608, 0.956], [1.748, 5.962, 1.362], [1.171, 7.717, 10.503], [1.324, 10.359, 5.353], [3.68, 0.475, 4.504], [1.46, 0.603, 3.138], [4.52, 2.298, 6.201], [5.859, 5.678, 10.869], [9.639, 9.56, 5.849], [1.274, 7.123, 6.242], [10.246, 10.627, 3.424], [4.882, 1.784, 0.347], [8.603, 3.852, 3.862], [8.225, 5.901, 5.585], [4.785, 2.842, 3.642], [10.517, 1.966, 3.937], [7.043, 3.468, 10.071], [10.647, 7.586, 1.309], [7.19, 5.701, 8.556], [2.525, 4.265, 7.165], [9.415, 6.154, 10.658], [8.854, 1.551, 10.273], [4.48, 11.129, 9.583], [1.777, 1.993, 5.366], [6.343, 10.628, 0.171], [2.578, 6.131, 9.003], [6.83, 7.421, 3.813], [6.589, 4.193, 2.22], [2.259, 6.338, 3.934], [6.823, 1.354, 8.474], [8.65, 7.764, 7.727], [0.296, 2.484, 8.166], [2.06, 8.539, 1.647]], "Si": [[9.5, 9.152, 7.424], [1.626, 2.039, 9.061], [2.532, 7.632, 9.603], [1.089, 7.425, 1.0], [4.904, 1.644, 4.755], [6.789, 6.39, 5.055], [5.31, 4.35, 3.27], [8.312, 4.255, 2.342], [10.298, 3.514, 7.684], [2.048, 0.538, 4.652], [7.888, 2.29, 9.25], [6.216, 4.84, 9.577], [0.879, 6.737, 4.707], [9.213, 6.814, 0.919], [2.459, 5.304, 2.692], [10.963, 0.824, 2.918], [7.399, 10.845, 1.425], [4.878, 0.21, 11.125]], "Zn": [[6.446, 2.747, 0.802], [0.558, 3.387, 4.336], [4.871, 1.083, 7.93], [9.216, 6.149, 8.844], [1.381, 8.965, 6.972], [5.858, 7.553, 10.826], [1.212, 5.71, 7.499], [4.455, 9.429, 8.598], [6.905, 10.457, 8.514]]}}, "structure_relaxed_by_dft": {"cubic_cell_side_angstrom": 11.12, "positions_angstrom": {"Al": [[3.663, 8.853, 1.061], [9.059, 1.542, 0.864], [9.404, 4.785, 5.051], [6.897, 7.299, 7.848], [6.779, 8.163, 2.269], [10.83, 9.535, 4.584], [2.846, 2.672, 6.563], [3.201, 4.488, 8.8]], "Ba": [[10.693, 10.225, 10.359], [2.379, 2.096, 1.068], [5.364, 9.482, 4.855], [8.6, 1.16, 5.539]], "O": [[10.628, 5.044, 8.087], [7.409, 1.309, 1.773], [6.094, 7.22, 6.291], [4.895, 4.279, 8.752], [6.256, 0.84, 4.729], [6.162, 8.39, 9.029], [5.166, 8.115, 1.59], [2.26, 3.36, 9.762], [8.747, 10.356, 8.167], [2.662, 8.682, 8.349], [8.792, 3.065, 8.118], [11.023, 5.4, 4.652], [8.824, 3.289, 1.191], [10.956, 8.955, 8.031], [4.07, 5.063, 2.471], [5.789, 5.12, 4.581], [8.882, 5.741, 2.141], [1.305, 0.91, 10.109], [8.877, 10.722, 0.873], [7.88, 7.786, 0.969], [0.174, 7.993, 4.041], [1.796, 3.853, 2.965], [6.99, 9.865, 2.669], [2.755, 1.573, 7.924], [10.12, 3.484, 6.056], [10.762, 1.275, 1.377], [5.394, 10.391, 7.167], [3.745, 8.06, 10.561], [3.798, 10.593, 0.963], [1.738, 5.951, 1.35], [1.156, 7.716, 10.48], [1.304, 10.331, 5.34], [3.675, 0.474, 4.486], [1.454, 0.59, 3.124], [4.521, 2.303, 6.169], [5.816, 5.647, 10.851], [9.604, 9.533, 5.83], [1.284, 7.123, 6.216], [10.205, 10.592, 3.394], [4.869, 1.794, 0.341], [8.58, 3.832, 3.86], [8.196, 5.866, 5.599], [4.777, 2.827, 3.606], [10.488, 1.951, 3.936], [7.027, 3.458, 10.044], [10.61, 7.575, 1.31], [7.164, 5.69, 8.541], [2.512, 4.261, 7.144], [9.387, 6.127, 10.632], [8.834, 1.542, 10.236], [4.47, 11.102, 9.556], [1.776, 1.986, 5.353], [6.33, 10.61, 0.176], [2.575, 6.124, 8.991], [6.829, 7.384, 3.812], [6.582, 4.197, 2.209], [2.253, 6.312, 3.921], [6.808, 1.356, 8.427], [8.622, 7.751, 7.708], [0.29, 2.454, 8.151], [2.052, 8.524, 1.664]], "Si": [[9.483, 9.132, 7.407], [1.626, 2.021, 9.041], [2.522, 7.627, 9.588], [1.079, 7.419, 1.003], [4.904, 1.637, 4.728], [6.764, 6.363, 5.06], [5.299, 4.34, 3.254], [8.3, 4.244, 2.339], [10.286, 3.506, 7.671], [2.041, 0.532, 4.639], [7.868, 2.284, 9.215], [6.189, 4.82, 9.551], [0.874, 6.724, 4.688], [9.187, 6.796, 0.92], [2.453, 5.286, 2.675], [10.929, 0.817, 2.905], [7.387, 10.821, 1.432], [4.863, 0.217, 11.098]], "Zn": [[6.436, 2.75, 0.794], [0.551, 3.38, 4.337], [4.857, 1.09, 7.908], [9.196, 6.144, 8.818], [1.39, 8.974, 6.94], [5.849, 7.528, 10.82], [1.214, 5.715, 7.473], [4.449, 9.404, 8.566], [6.892, 10.427, 8.495]]}}, "run_times": ["melt and quench on the learned potential PET-MAD-S 1.6 (with VASP's single points, to correct its pressure), 6 runs (97 to 103 atoms): 3,583 to 6,607 s each on 4 vCPUs (AMD EPYC, Intel Xeon).", "r²SCAN+rVV10 relaxation in VASP, 6 runs (97 to 103 atoms): 527 to 1,697 s each on 16 vCPUs (AMD EPYC, Intel Xeon).", "r²SCAN response to a field in VASP, 4 runs (97 to 103 atoms): 753 to 1,812 s each on 16 vCPUs (AMD EPYC, Intel Xeon).", "r²SCAN+rVV10 force constants in VASP, 4 runs (97 to 103 atoms): 1,330 to 2,499 s each on 16 vCPUs (AMD EPYC).", "r²SCAN+rVV10 elastic constants in VASP, 6 runs (97 to 103 atoms): 1,496 to 2,224 s each on 16 vCPUs (AMD EPYC, Intel Xeon).", "HSE06 levels in VASP, 4 runs (97 to 103 atoms): 154 to 306 s each on 16 vCPUs (AMD EPYC, Intel Xeon).", "r²SCAN optical spectrum in VASP, 4 runs (97 to 103 atoms): 611 to 901 s each on 16 vCPUs (AMD EPYC, Intel Xeon).", "r²SCAN response to a field in VASP (again, by damped steps, as the Born charges had missed their sum rule) (100 atoms): 1,555 s on 16 vCPUs (Intel Xeon)."]}